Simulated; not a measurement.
{"formula": "BS2", "space_group": "P2_1/c", "property": "band gap's change with temperature", "method": {"name": "the non-adiabatic theory of Allen, Heine and Cardona, with r²SCAN's electrons and harmonic phonons from displaced atoms in a supercell", "program": "VASP 6.6.1, with our DFT code for the Born charges and the electronic permittivity; UPET 0.3.1 for the learned potentials; phonopy 4.13.0 to test the phonons; and our own scripts for the force constants, the longest polar waves and Fröhlich's estimate", "known_error": "In our tests on tetrahedral group IV, III–V and II–VI semiconductors, 12 slopes near 300 K were typically 12% off measurement, mostly too gentle, and 15 zero-point shifts 40% off (most against the values in Miglio et al., arXiv:2011.12765), mostly too large in size, but other crystals may err far more: in LiH the method missed nearly all of the gap's measured fall from 0 to 300 K."}, "notes": ["Each shift, and each change of the cell, is from the static crystal, whose atoms are at rest. A band edge's shift is positive upward in energy. The edges' wave vectors are the ground state's, and a real or warm crystal may order its valleys otherwise. Excitons, spin–orbit coupling and the phonons' anharmonicity are left out.", "Any expansion would have been doubtful here, as the learned potential that gives it has no dispersion, which layers, chains and molecules need.", "The phonons were calculated in one supercell, of 96 atoms and with one wave vector for its electrons, and interpolated to a mesh of 12×8×10, with a correction for longer polar waves.", "The vibrations are calculated without rVV10, in the cell that was relaxed with it.", "Fröhlich's binding, αħω, is what the field of the polar phonons alone would give a carrier at its band edge, and is only for comparison. Its mass is the square of the mean of √m over directions and over the edge's bands, a polar phonon's energy from the edge.", "A band edge's k is in the reciprocal vectors of the cell that is given.", "The remaining notes are on the crystal's structure and ground state.", "The gap in r²SCAN+rVV10 is typically 20 to 30% too narrow, by our tests."], "caution": "Some of these results are doubtful; see the notes after them.", "structure": {"cell": {"a": 6.806, "b": 10.544, "c": 7.683, "beta": 117.68}, "sites": [["B", "4e", 0.02, 0.1344, 0.2516], ["B", "4e", 0.1728, 0.6334, 0.7655], ["S", "4e", 0.0832, 0.1977, 0.759], ["S", "4e", 0.2451, 0.5857, 0.2753], ["S", "4e", 0.245, 0.0329, 0.2728], ["S", "4e", 0.3886, 0.7393, 0.7845]], "relaxed_in": "r²SCAN+rVV10", "starting_structure": "a calculated one from the Materials Cloud three-dimensional crystals database, as copied in the data set Massive Atomic Diversity"}, "values": {"slope_at_300_K_meV_per_K": null, "zero_point_shift_meV": null, "shift_at_300_K_meV": null, "change_from_0_to_300_K_meV": null, "band_gap_at_300_K_in_r²SCAN+rVV10_eV": null, "by_vibrations_at_a_fixed_lattice": {"slope_at_300_K_meV_per_K": -0.52, "zero_point_shift_meV": -143, "shift_at_300_K_meV": -252}, "valence_edge_at_a_fixed_lattice": {"at": "Γ", "slope_at_300_K_meV_per_K": 0.25, "zero_point_shift_meV": 56, "shift_at_300_K_meV": 117}, "conduction_edge_at_a_fixed_lattice": {"at": "a point near k = (0.31, 0, −0.58)", "slope_at_300_K_meV_per_K": -0.27, "zero_point_shift_meV": -86, "shift_at_300_K_meV": -135}, "frohlich_coupling": {"hole": 0.32, "electron": 0.2}, "frohlich_binding_meV": {"hole": 30, "electron": 18}, "frohlich_mass_m_e": {"hole": 3.5, "electron": 1.1}, "mean_electronic_permittivity": 4.3, "mean_static_permittivity": 4.6, "mean_polar_phonon_meV": 94, "mean_phonon_meV": 51, "rms_displacement_along_one_axis_pm": {"B": {"0 K": 6.5, "300 K": 13.6}, "S": {"0 K": 6.2, "300 K": 15.3}}}, "ground_state": {"method": "r²SCAN+rVV10", "program": "our DFT code", "energy_above_hull_meV_per_atom": 0, "band_gap_eV": 2.62, "magnetic_order": "none"}, "notes_on_the_results": {"notes": ["The thermal expansion is left out, since in the learned potential PET-OMAD, which relaxes the structure in place of DFT, some modes change so steeply with strain that the approximation fails by 300 K, as it does near a soft mode or in a very anharmonic crystal.", "Taken at face value it gives a mean linear coefficient of 153 × 10⁻⁶/K.", "Without the expansion there are no totals, and the values at a fixed lattice aren't those of a real crystal.", "Halving that mesh moves the shifts at 0 and 300 K by 0 and 4 meV, and the slope by 0.01 meV/K.", "In VASP's runs for the vibrations, the gap between the wave vectors of the ground state's edges is 2.68 eV before any shift.", "The modes that slide, turn and bend the chains are therefore rough, and so is the slope, which they feed."]}, "run_times": {"this_property": ["Our DFT code, r²SCAN single point (24 atoms, 32 k-points): 12 s on 4 vCPUs (AMD EPYC).", "Our DFT code, r²SCAN DFPT permittivity and Born charges with their ground state (24 atoms, 32 k-points, further k-points of its own for the field's response): 18 s on 16 vCPUs (AMD EPYC).", "The learned potential PET-OMAD, relaxation, and quasi-harmonic phonons in supercells (24-atom unit cell): 3.0 min on 16 vCPUs (AMD EPYC).", "Our DFT code, r²SCAN+rVV10 single point with band energies (24 atoms, 24 k-points, bands at 1 k-point): 10 s on 4 vCPUs (AMD EPYC)."]}}